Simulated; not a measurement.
{"formula": "Gd4Po3S4", "space_group": "C2/m", "property": "effective masses", "method": {"name": "r²SCAN+rVV10 without spin–orbit coupling or phonons, as the bare bands' conductivity masses, averaged over each edge's carriers at 300 K", "program": "The DFT code and BoltzTraP2 26.3.1", "known_error": "We have no test on magnets, whose masses depend strongly on the functional."}, "notes": ["A carrier's mass is the harmonic mean over directions.", "The distance to the next band is the least at one k-point, among the states within 0.1 eV of the edge.", "Spin–orbit coupling on its heavy atoms can change the masses markedly.", "The moments are held in their order, which a real crystal may have lost at 300 K. Another order, even of nearly the same energy, can halve or double a heavy mass.", "Coordinates of k are in the reciprocal axes of the conventional cell.", "The remaining notes are on the crystal's structure and ground state.", "Nearly all the compounds of Po from which the hull is built are copies of like elements' compounds, so a missing competing phase is likelier than usual.", "Without spin–orbit coupling, the gap in r²SCAN+rVV10 of a compound of Pb, Bi or Po can be far wider than the real one, as it is in PbTe and Bi₂Te₃.", "With spin–orbit coupling a gap in r²SCAN+rVV10 is usually too narrow, so it needn't be nearer the real one than the gap without.", "r²SCAN+rVV10 can choose the wrong magnetic order, or give one to a crystal that really has none."], "caution": "The crystal's structure or ground state is in some doubt; see the notes after the results.", "structure": {"cell": {"a": 6.798, "b": 14.157, "c": 6.778, "beta": 101.98}, "sites": [["Gd", "8j", 0.2376, 0.3379, 0.7435], ["Po", "2a", 0, 0, 0], ["Po", "4i", 0.3591, 0, 0.643], ["S", "4g", 0, 0.2786, 0], ["S", "4h", 0, 0.2136, 0.5]], "relaxed_in": "r²SCAN+rVV10", "starting_structure": "a guess, made by putting other elements into another crystal's structure, with its cell estimated from like compounds, by learned potentials and a fit to DFT's volumes"}, "values": {"electron_mass_mₑ": 0.31, "electron_masses_by_direction_mₑ": {"along [10−1]": 0.11, "along b": 3.2, "along [101]": 8.1}, "electron_density_of_states_mass_mₑ": 1.3, "effective_density_of_conduction_states_at_300_K_per_cm3": 3.6e+19, "conduction_bottom_at": "zone-boundary point k = (0, 0, 0.5)", "distance_to_the_next_conduction_band_of_its_spin_eV": 0.52, "hole_mass_mₑ": 0.43, "hole_masses_by_direction_mₑ": {"at 7° from [10−1]": 0.19, "at 7° from [101]": 0.76, "along b": 3.7}, "hole_density_of_states_mass_mₑ": 1.2, "effective_density_of_valence_states_at_300_K_per_cm3": 3.4e+19, "valence_top_at": "near k = (0, 0.32, 0.5)", "distance_to_the_next_valence_band_of_its_spin_eV": 0.32}, "ground_state": {"method": "r²SCAN+rVV10", "program": "dft", "energy_above_hull_meV_per_atom": 0, "magnetic_order": "antiferromagnetic"}, "notes_on_the_results": {"notes": ["The valence band comes within 0.02 eV of its top at the zone-boundary point k = (0, 0, 0.5) too.", "The remaining notes are on the crystal's structure and ground state.", "In rougher runs, whose k-points may differ, another magnetic order lies only 1.3 meV per Gd above the one that is given, and has a gap in r²SCAN+rVV10 that is about 0.6 eV narrower."]}, "run_times": {"this_property": ["r²SCAN+rVV10 single point with band energies, 7 runs (11 atoms, 135 k-points, spin-polarised): from 96 s (bands at 1 k-point) to 6.8 min (bands at 320 k-points) on 16 vCPUs, summing to 27 min.", "BoltzTraP2, band interpolation and Boltzmann transport (11 atoms, 6 bands, 639 irreducible k-points): 29 s on 4 vCPUs (AMD EPYC).", "Together these used 7.2 vCPU-hours."]}}